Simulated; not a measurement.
{"material": "amorphous Ge₃₅As₃₃Te₃₂", "nominal_atomic_percent": {"As": 33.0, "Ge": 35.0, "Te": 32.0}, "how_its_cells_were_made": "A learned potential (a NEP) cooled 6 melts of about 100 atoms (starting temperature 1200 K) at 0.7 K/ps, under 0.3 GPa, and another, PET-MAD, annealed them. VASP, in r²SCAN+rVV10 without spin, then relaxed each glass's atoms and volume at 0 K. The melts were cooled under a load, which was chosen to bring six trial glasses near their measured densities. So fast a quench leaves more disorder than a real glass has, and the composition may really crystallise or unmix.", "cell": "Number 4 of 6. One cell's values scatter about the glass's.", "atoms_in_the_cell": {"As": 34, "Ge": 36, "Te": 33}, "structure": {"method": "A learned potential's quench, last relaxed in r²SCAN+rVV10 by our DFT code.", "cubic_cell_side_angstrom": 14.402, "positions_angstrom": {"As": [[11.39, 10.53, 5.33], [4.64, 1.77, 9.77], [0.7, 6.57, 4.47], [13.38, 13.48, 0.72], [6.77, 13.82, 9.53], [0.59, 3.5, 9.74], [2.87, 7.52, 4.95], [12.61, 0.95, 2.19], [5.59, 8.64, 6.21], [3.17, 4.81, 12.32], [8.66, 4.99, 3.3], [14.24, 8.9, 4.47], [6.29, 12.24, 11.37], [0.51, 7.44, 8.45], [11.35, 0.04, 4.21], [5.69, 5.85, 0.61], [0.87, 10.86, 13.37], [9.78, 13.76, 7.12], [9.67, 6.12, 1.39], [11.29, 8.86, 7.16], [1.1, 3.82, 6.13], [8.86, 1.65, 6.75], [11.85, 8.71, 3.7], [8.89, 8.45, 1.48], [9.85, 11.21, 11.18], [0.08, 13.23, 4.14], [3.99, 2.71, 13.3], [7.76, 8.6, 5.0], [11.76, 1.98, 5.78], [0.42, 1.19, 3.3], [3.94, 12.36, 10.64], [6.7, 8.47, 2.81], [11.48, 7.01, 5.49], [7.9, 12.62, 6.1]], "Ge": [[2.68, 7.77, 7.37], [13.74, 2.93, 4.7], [12.39, 6.21, 14.17], [6.47, 6.04, 2.87], [13.75, 8.96, 6.93], [5.15, 13.4, 1.02], [11.61, 13.28, 13.36], [0.75, 4.27, 12.3], [5.78, 6.17, 6.78], [5.51, 3.43, 0.69], [5.92, 2.77, 11.66], [12.01, 2.77, 9.63], [3.08, 3.74, 10.04], [3.75, 0.26, 11.57], [1.37, 8.41, 12.95], [14.2, 0.9, 13.55], [1.27, 12.63, 6.24], [6.86, 3.0, 4.6], [11.81, 3.18, 0.93], [7.74, 1.23, 12.34], [5.82, 12.54, 7.55], [0.9, 1.94, 7.76], [9.1, 6.49, 5.21], [9.29, 13.88, 9.67], [0.3, 6.24, 1.97], [2.05, 12.71, 2.7], [14.34, 5.12, 7.89], [3.27, 10.04, 8.55], [10.12, 8.97, 12.27], [14.22, 3.23, 0.04], [7.27, 13.65, 3.81], [8.0, 5.47, 13.8], [3.53, 9.36, 2.04], [3.23, 11.01, 12.56], [5.84, 14.11, 13.02], [9.01, 10.76, 4.92]], "Te": [[7.81, 8.46, 13.43], [2.63, 0.02, 7.57], [2.68, 7.25, 0.52], [6.26, 1.24, 6.58], [1.04, 0.21, 11.37], [11.88, 8.87, 14.2], [11.77, 4.81, 7.86], [1.64, 3.87, 1.76], [14.02, 6.64, 11.97], [9.16, 1.14, 3.33], [8.7, 11.66, 2.55], [11.73, 1.32, 12.46], [3.44, 8.69, 11.28], [8.2, 5.44, 7.42], [1.05, 10.44, 1.57], [10.62, 5.16, 12.26], [12.4, 11.86, 11.29], [6.09, 9.8, 8.49], [2.84, 10.66, 5.51], [4.94, 10.77, 0.13], [4.15, 5.99, 8.88], [2.64, 14.3, 0.75], [6.61, 5.24, 11.35], [4.44, 12.39, 3.85], [5.09, 1.94, 2.78], [9.24, 12.19, 13.55], [12.92, 0.74, 7.81], [8.03, 2.75, 0.15], [12.35, 4.62, 3.24], [14.24, 11.29, 8.03], [10.39, 7.18, 10.41], [9.27, 2.25, 9.37], [4.75, 4.9, 4.64]]}}, "density": {"method": "The volume that VASP's r²SCAN+rVV10 gave after the learned potential's quench.", "known_error": "It was about 4% under the measured density in 32 chalcogenide glasses and films.", "g_per_cm3": 5.21}, "thermal_conductivity": {"method": "Calculated by the harmonic theory of Allen and Feldman, in r²SCAN+rVV10 without spin, by our plane-wave PAW DFT code. That relaxed the cell's atoms again at its volume, to 0.003 eV/Å, and found its force constants by perturbation theory, at 300 eV and Γ. They were interpolated to 4×4×4 wavevectors. The long-ranged forces of the Born charges are left out in this cell, where the filled and empty levels at that k-point, which may be a defect's, lie within 0.5 eV, and the levels there are smeared by 0.05 eV. A mode's diffusivity sums its couplings to the others by the heat flux, and we gave that sum's delta function a Gaussian's standard deviation of 0.38 meV, which is four spacings of the lower half of the modes. The modes have Bose–Einstein statistics, and the structure is frozen at every temperature. Anharmonicity, the long free paths of sound waves, any electrons' heat and a film's interfaces are left out.", "known_error": "It usually reads low, and it failed its check on changes. For about 35 chalcogenide glasses and films at room temperature, it gave a median of about 0.75 of the measured value, and 0.6 to 1.15 for eight in ten. Most bulk selenides read about 0.7, as did Ge₂Sb₂Te₅, the best-measured film, while one laboratory's films and two Te-rich glasses mostly read high. It followed the changes among bulk Ge–Ga–Se glasses, but among like tellurides it did worse than assuming none. Other temperatures are unchecked, and many such glasses soften or crystallise below 600 K.", "at_300_k_w_per_m_k": 0.163, "along_x_y_and_z_at_300_k_w_per_m_k": [0.147, 0.18, 0.161], "by_temperature_w_per_m_k": {"100 K": 0.149, "150 K": 0.157, "200 K": 0.16, "250 K": 0.162, "300 K": 0.163, "400 K": 0.164, "500 K": 0.164, "600 K": 0.165}}, "run_times": ["r²SCAN+rVV10 relaxation, perturbation theory and Allen–Feldman sums in our DFT code (103 atoms): 960 s on 16 vCPUs (AMD EPYC)."]}